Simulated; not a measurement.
{"formula": "CoGaSn", "space_group": "I4/mmm", "property": "magnetic ground state among collinear orders", "method": {"name": "r²SCAN", "program": "dft", "known_error": "On metals of V to Ni other than oxides and halides in our tests, it told rightly whether a magnet has a net moment or is an antiferromagnet in 82 of 96, made strong magnets' net moments 14% too large on average, and gave moments to 13 of 22 that have no magnetic order. Its competing phases and elements may have used any of our builds. Put on one zero, their energies agreed within 0.13 meV per atom in nine of ten, but about one magnetic run in fifty ended in another state."}, "notes": ["The moments are spins alone, and a site's is that within a sphere whose radius is about 0.4 of its atom's shortest bond.", "The values with spin–orbit coupling rest on a further run, with no atom moved and the spins started along c. All the others leave it out.", "r²SCAN puts the magnetic metals Cr, Fe and Co too low in energy beside many of their compounds, so one that has been made can seem unstable, most of all where that element is among its competing phases. r²SCAN puts grey tin, the reference for Sn, about 0.1 eV per atom too far below white tin, the metal (against the real difference in Mehl et al., arXiv:2010.07168). So a metal's formation energy can be about 0.1 eV too high for each Sn atom, as our fit to measured intermetallics also finds, with a wide scatter. That changes its energy above the hull only where elemental Sn is a competing phase.", "Plain r²SCAN's moments in the antiferromagnetic metals that we tested were about right where the measured ones are large, but 1 to 2 μB too high where those are about 2 μB or less. Plain r²SCAN also gives moments, small or large, to many metals that have no magnetic order."], "caution": "Some of these results are doubtful; see the notes after them.", "structure": {"cell": {"a": 3.912, "c": 12.564}, "sites": [["Co", "4e", 0, 0, 0.1113], ["Ga", "4c", 0, 0.5, 0], ["Sn", "4e", 0, 0, 0.3173]], "relaxed_in": "r²SCAN", "starting_structure": "a calculated one from the Alexandria database"}, "values": {"magnetic_order": "antiferromagnetic", "kind_of_order_is_decided_in_this_method": true, "net_moment_μB_per_formula_unit": 0.0, "site_moments_μB": {"Co": [0.44, -0.44]}, "with_spin_orbit": {"sizes_of_spin_moments_μB": {"Co": 0.45}}, "without_it_on_the_same_k_points": {"sizes_of_spin_moments_μB": {"Co": 0.45}}, "list_of_orders": [{"order": "the ground state's order (spins opposed in none of the Co–Co pairs at 2.78 Å, half at 3.92 Å and half at 4.46 Å)", "energy_meV_per_magnetic_atom": -7.0}, {"order": "parallel spins (0.3 μB on Co)", "energy_meV_per_magnetic_atom": 0}, {"order": "spins opposed in none of the Co–Co pairs at 2.78 Å, none at 3.92 Å and all at 4.46 Å", "energy_meV_per_magnetic_atom": 0.4}, {"order": "spins opposed in all of the Co–Co pairs at 2.78 Å, none at 3.92 Å and all at 4.46 Å", "energy_meV_per_magnetic_atom": 0.9}]}, "ground_state": {"method": "r²SCAN", "program": "dft", "energy_above_hull_meV_per_atom": 165}, "notes_on_the_results": {"notes": ["By their coarse meshes of k-points, the list's energies can be several meV off.", "Spins are parallel out to 2.80 Å, and opposed in half of the Co–Co pairs at 3.91 Å and in half at 4.45 Å. DFT often gives a metal weak moments that the real one lacks, so this one's may not be real.", "This is the lowest state found from nine collinear starts. The list's distances and energies, per Co, are from rougher runs with fewer k-points, on the structure relaxed from parallel spins. With the two compared states relaxed and with the full k-points, this state lies 4.5 meV per Co below parallel spins. The list leaves out further states, from +2.5 up."]}}